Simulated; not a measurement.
{"formula": "La2Pd3ZnGe4", "space_group": "P-4m2", "property": "plasma frequency and Fermi velocity", "method": {"name": "r²SCAN", "program": "The DFT code and BoltzTraP2 26.3.1", "known_error": "In our tests on 28 metals, its plasma frequencies missed the measured ones by 13% in the median and were mostly too high, most of all in the magnets Fe and FeSn, at 1.7 and 2.6 times the measured."}, "notes": ["BoltzTraP2 interpolated the bands from 660 irreducible k-points. The sums over the Fermi surface are at 300 K, without spin–orbit coupling. The plasma frequency is Drude's, unscreened. All electrons are taken to have one mean free path λ, which isn't calculated. Correlations that make electrons heavier are left out."], "values": {"plasma_frequency_eV": 4.56, "rms_fermi_velocity_1e5_m_per_s": 6.5, "resistivity_times_mean_free_path_1e-16_ohm_m2": 16.1, "lowest_plasma_frequency_eV": 3.21, "highest_plasma_frequency_eV": 5.1, "resistivity_times_mean_free_path_along_best_axis_1e-16_ohm_m2": 13.1, "resistivity_times_mean_free_path_along_worst_axis_1e-16_ohm_m2": 29.2}, "structure": {"cell": {"a": 4.338, "c": 10.365}, "sites": [["La", "2g", 0, 0.5, 0.2521], ["Pd", "1a", 0, 0, 0], ["Pd", "2g", 0, 0.5, 0.6247], ["Zn", "1b", 0.5, 0.5, 0], ["Ge", "1c", 0.5, 0.5, 0.5], ["Ge", "1d", 0, 0, 0.5], ["Ge", "2g", 0, 0.5, 0.8655]], "relaxed_in": "r²SCAN", "starting_structure": "a calculated one from the Alexandria database"}, "ground_state": {"method": "r²SCAN", "program": "dft", "energy_above_hull_meV_per_atom": 3, "magnetic_order": "none"}, "notes_on_the_results": {"notes": ["The plasma frequency is 5.10 eV in the ab plane and 3.21 along c, with a root mean square of 4.56. On their own k-mesh, these sums have 0.37 states per eV and atom at the Fermi level.", "The resistivity times λ is 13.1 × 10⁻¹⁶ Ω m² in the ab plane and 29.2 along c, with a harmonic mean of 16.1."]}, "run_times": {"this_property": ["r²SCAN single point with band energies (10 atoms, 256 k-points, bands at 50 k-points): 29 s on 4 vCPUs (AMD EPYC).", "r²SCAN single point with band energies, 6 runs (10 atoms, 256 k-points): from 18 s (bands at 115 k-points) to 37 s (bands at 320 k-points) on 16 vCPUs (AMD EPYC), summing to 3.0 min.", "BoltzTraP2, band interpolation and Boltzmann transport, 4 runs (10 atoms, 5 bands): from 4 s (50 irreducible k-points) to 7 s (660 irreducible k-points) on 4 vCPUs (AMD EPYC), summing to 21 s.", "Together these used 51 vCPU-minutes."]}}